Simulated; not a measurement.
{"material": "amorphous As₁₈Ge₁₇Sb₉Se₅₆", "family": "selector and phase-change alloys", "design": {"base": "Se", "second": "Sb", "second_percent": 9, "third": "As", "third_percent": 18, "fourth": "Ge", "fourth_percent": 17}, "nominal_atomic_percent": {"As": 18.0, "Ge": 17.0, "Sb": 9.0, "Se": 56.0}, "method": "One cell of this glass, which learned potentials quenched from the melt and DFT then relaxed. One cell's values scatter about the glass's. The melts were cooled under a load, which was chosen to bring six trial glasses near their measured densities. So fast a quench leaves more disorder than a real glass has, and the composition may really crystallise or unmix. VASP then calculated the cells in r²SCAN+rVV10 at one k-point, without spin. A cell counts as relaxed if no force is over 0.15 eV/Å. A learned potential proposes how the ions follow a strain or a field, and directions in which it slides are pinned. That can leave one cell's modulus a fifth too high. The moduli are Voigt's averages, an upper bound. Neighbours are counted within 0.4 Å of the sum of their covalent radii but not across four-membered rings, and their means are over the atoms. The mean bond length averages each kind of bond's median. The formation energy is from the elements' crystals and molecules, whose runs had their own cutoff and k-meshes, with no correction. The electrons' responses are plain r²SCAN's. The spectrum is of independent electrons on a finer mesh, with the empty bands raised by HSE06's shift. Tauc's line is fitted where α is 100,000 to 400,000 per cm. The index is at 1550 nm, from that spectrum alone. The index leaves out the defects' absorption, below the Tauc gap or under 0.25 eV in r²SCAN. A nearly gapless cell's index can be a fifth from the others'.", "check_against_measurements": {"summary": "Against measurements on chalcogenide films and glasses, this method's mean error, and its root-mean-square error in a change, were: density 3% low and 4% (32 cases, and 1 with no value); Young's modulus 14% low and 20% (32 cases); index 7% high and 11% (18 cases); dielectric constant κ 4% high and 24% (8 cases, and 2 with no value); Tauc gap 22% low and 29% (27 cases). Over amorphous materials of all sorts, they were 1% high and 2% for 50 bond lengths, and 1% high and 13% for 53 coordination numbers. Between like materials the Tauc gap did no better than predicting no change. There were too few cases to judge dielectric constant κ. No formation energy or thermal conductivity was compared.", "properties": {"density": {"bar": "met", "least_change_taken_as_resolved": "10%"}, "Young's modulus": {"bar": "missed, with an error in a change of 20%, against a bar of 13% and 44% for predicting no change", "least_change_taken_as_resolved": "22%"}, "refractive index": {"bar": "missed, with an error in a change of 11%, against a bar of 3.5% and 22% for predicting no change", "least_change_taken_as_resolved": "13%"}, "mean bond length": {"bar": "missed, with an error in a change of 2.7% among films, against a bar of 2% and 22% for predicting no change", "least_change_taken_as_resolved": "4%"}, "mean coordination number": {"bar": "missed, with an error in a change of 13% (15% among films), against a bar of 10% and 69% for predicting no change", "least_change_taken_as_resolved": "17%"}}, "failed": {"Tauc gap, between like materials": "an error in a change of 29%, against a bar of 9% and 24% for predicting no change"}}, "atoms_in_the_cell": {"As": 17, "Ge": 17, "Sb": 9, "Se": 55}, "density_g_per_cm3": 4.543, "youngs_modulus_gpa": 19.455, "mean_coordination": 2.653, "mean_bond_length_angstrom": 2.464, "formation_energy_ev_per_atom": -0.132, "bulk_modulus_gpa": 16.106, "shear_modulus_gpa": 7.49, "failures": [], "structure_from_the_learned_potential": {"cubic_cell_side_angstrom": 14.238, "positions_angstrom": {"As": [[2.501, 7.213, 5.042], [2.117, 4.875, 5.872], [4.366, 6.316, 3.635], [10.535, 6.802, 10.19], [11.996, 7.824, 12.701], [4.223, 7.902, 10.167], [4.47, 4.463, 0.902], [3.691, 3.97, 4.184], [2.004, 12.542, 9.179], [6.373, 1.864, 4.792], [12.976, 2.846, 5.603], [10.167, 13.556, 7.612], [6.439, 2.735, 10.699], [9.472, 3.717, 12.728], [8.092, 0.015, 4.967], [13.384, 12.133, 5.593], [9.511, 1.951, 5.659]], "Ge": [[2.063, 9.17, 10.16], [13.105, 9.831, 1.381], [0.797, 5.526, 11.033], [13.236, 3.099, 13.287], [13.288, 7.409, 4.121], [6.388, 2.141, 13.063], [5.715, 7.475, 13.812], [8.637, 7.567, 11.578], [0.149, 0.076, 6.369], [5.581, 6.288, 7.111], [11.25, 6.279, 5.921], [4.421, 13.65, 11.909], [6.77, 9.555, 2.2], [13.804, 11.618, 11.478], [9.253, 6.251, 8.16], [5.627, 9.777, 10.984], [1.172, 12.082, 2.821]], "Sb": [[8.683, 1.486, 9.907], [8.147, 12.909, 10.378], [1.579, 0.626, 14.123], [1.502, 3.053, 8.933], [11.418, 10.337, 11.988], [9.527, 11.426, 2.709], [13.194, 1.341, 11.184], [5.71, 13.393, 2.131], [4.464, 10.68, 4.841]], "Se": [[12.468, 9.576, 3.66], [9.757, 7.914, 13.65], [2.316, 14.017, 7.293], [8.075, 3.552, 4.566], [8.446, 13.928, 2.609], [7.918, 3.211, 0.295], [2.88, 4.946, 10.108], [5.247, 11.976, 10.153], [0.667, 1.712, 4.701], [1.987, 10.364, 8.08], [0.148, 7.731, 10.346], [7.1, 7.299, 1.508], [1.098, 6.895, 3.105], [4.585, 8.313, 7.843], [13.508, 4.221, 9.735], [4.429, 9.938, 2.354], [3.603, 6.474, 14.048], [6.534, 14.021, 13.248], [4.934, 13.198, 4.632], [10.054, 1.468, 12.131], [6.312, 6.838, 4.931], [7.976, 12.567, 7.785], [2.463, 3.935, 2.063], [11.309, 4.278, 14.153], [7.765, 10.115, 4.253], [7.133, 5.295, 8.59], [11.032, 11.847, 6.13], [10.677, 4.484, 7.325], [12.903, 1.462, 7.645], [1.782, 10.767, 11.932], [13.33, 7.295, 6.482], [5.172, 9.755, 13.329], [9.418, 7.736, 6.333], [5.696, 1.722, 2.462], [1.852, 10.905, 4.78], [11.615, 5.767, 3.648], [13.838, 12.659, 9.311], [7.948, 10.944, 0.69], [1.547, 1.407, 10.937], [10.816, 12.902, 9.845], [6.713, 6.245, 12.049], [13.283, 7.667, 0.439], [4.201, 4.354, 7.046], [13.243, 12.952, 3.325], [11.123, 8.986, 9.518], [13.905, 1.936, 1.042], [0.656, 4.858, 13.304], [7.908, 9.514, 10.376], [13.576, 13.554, 13.016], [4.093, 2.812, 13.429], [4.831, 1.101, 10.076], [11.375, 1.721, 4.18], [1.104, 10.572, 1.034], [11.628, 11.323, 0.418], [2.558, 13.92, 2.179]]}}, "structure_relaxed_by_dft": {"cubic_cell_side_angstrom": 14.269, "positions_angstrom": {"As": [[2.476, 7.278, 5.04], [1.949, 4.964, 5.851], [4.236, 6.242, 3.599], [10.471, 6.637, 10.238], [12.076, 7.817, 12.684], [4.223, 7.848, 10.209], [4.482, 4.385, 0.838], [3.535, 3.862, 4.269], [1.912, 12.524, 9.211], [6.414, 1.807, 4.811], [13.004, 2.964, 5.673], [10.256, 13.631, 7.658], [6.679, 2.76, 10.742], [9.542, 3.756, 12.785], [8.188, 14.256, 4.886], [13.363, 12.195, 5.647], [9.526, 1.952, 5.742]], "Ge": [[2.082, 9.165, 10.196], [13.19, 9.926, 1.319], [0.88, 5.48, 11.069], [13.28, 3.065, 13.375], [13.261, 7.496, 4.089], [6.595, 2.053, 13.106], [5.684, 7.425, 13.866], [8.666, 7.527, 11.676], [0.086, 0.111, 6.426], [5.502, 6.202, 7.073], [11.173, 6.387, 5.925], [4.478, 13.642, 11.842], [6.772, 9.497, 2.216], [13.828, 11.706, 11.584], [9.156, 6.136, 8.205], [5.666, 9.7, 11.038], [1.167, 12.228, 2.846]], "Sb": [[9.122, 1.993, 9.821], [7.981, 13.582, 10.102], [1.728, 1.359, 0.589], [1.429, 3.002, 8.933], [11.468, 10.333, 12.026], [9.517, 11.465, 2.598], [13.36, 1.208, 11.314], [5.794, 13.379, 2.144], [4.437, 10.652, 4.87]], "Se": [[12.534, 9.685, 3.597], [9.851, 7.798, 13.743], [2.249, 13.994, 7.303], [8.081, 3.556, 4.652], [8.495, 13.988, 2.424], [8.087, 3.095, 0.367], [2.913, 4.908, 10.039], [5.182, 11.828, 10.154], [0.663, 1.778, 4.794], [1.873, 10.321, 8.116], [0.202, 7.689, 10.419], [7.082, 7.232, 1.522], [1.062, 6.916, 3.109], [4.5, 8.213, 7.836], [13.542, 4.234, 9.817], [4.433, 9.914, 2.386], [3.564, 6.406, 14.12], [6.535, 13.96, 13.327], [5.171, 13.107, 4.718], [10.214, 1.523, 12.154], [6.211, 6.693, 4.855], [7.879, 13.072, 7.531], [2.362, 3.757, 1.886], [11.465, 4.533, 13.979], [7.882, 10.05, 4.206], [7.026, 5.117, 8.524], [10.994, 11.932, 6.077], [10.73, 4.516, 7.29], [12.955, 1.597, 7.712], [1.819, 10.844, 11.89], [13.221, 7.511, 6.463], [5.044, 9.666, 13.358], [9.247, 7.714, 6.434], [5.715, 1.699, 2.49], [1.83, 10.953, 4.742], [11.539, 5.901, 3.634], [13.767, 12.694, 9.361], [7.879, 10.874, 0.641], [1.67, 1.383, 10.947], [10.507, 12.566, 9.78], [6.711, 6.206, 12.116], [13.47, 7.782, 0.352], [4.052, 4.263, 6.915], [13.266, 13.057, 3.369], [11.106, 8.787, 9.515], [13.598, 2.015, 1.277], [0.793, 4.729, 13.357], [7.98, 9.569, 10.594], [13.803, 13.608, 13.112], [4.32, 2.855, 13.278], [5.402, 0.881, 9.942], [11.408, 1.725, 4.315], [1.106, 10.827, 0.97], [11.6, 11.315, 0.329], [2.643, 14.095, 2.547]]}}, "run_times": ["melt and quench on a learned NEP in LAMMPS, and an anneal on PET-MAD-S 1.6, 6 runs (98 to 102 atoms): 887 to 941 s each on 4 vCPUs (AMD EPYC).", "r²SCAN+rVV10 relaxation in VASP, 6 runs (98 to 102 atoms): 477 to 1,629 s each on 16 vCPUs (AMD EPYC, Intel Xeon).", "r²SCAN response to a field in VASP, 4 runs (98 to 102 atoms): 1,398 to 2,499 s each on 16 vCPUs (AMD EPYC, Intel Xeon).", "r²SCAN+rVV10 force constants in VASP, 4 runs (98 to 102 atoms): 349 to 712 s each on 16 vCPUs (AMD EPYC, Intel Xeon).", "r²SCAN+rVV10 elastic constants in VASP, 6 runs (98 to 102 atoms): 565 to 1,021 s each on 16 vCPUs (AMD EPYC).", "HSE06 levels in VASP, 4 runs (98 to 102 atoms): 146 to 227 s each on 16 vCPUs (AMD EPYC).", "r²SCAN optical spectrum in VASP, 4 runs (98 to 102 atoms): 363 to 698 s each on 16 vCPUs (AMD EPYC)."]}